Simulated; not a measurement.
{"formula": "Mg2CoCr3S8", "space_group": "R-3m", "property": "lattice thermal conductivity", "of": {"temperature_K": 300}, "method": {"name": "the phonons' Boltzmann equation with three-phonon, four-phonon and isotope scattering but none by spins, and wave-like tunnelling between branches, on forces from r²SCAN", "program": "The DFT code, phono3py 4.13 and FourPhonon 1.3, with our own scripts for the force constants", "known_error": "In our test of r²SCAN near 300 K on 44 crystals that are bonded in three dimensions, it lay typically 13% above single crystals' measured values and 50% above polycrystals', and one in ten was off by a factor of 2. None of those was a metal or a magnet, or held hydrogen."}, "notes": ["The conductivity is a mean over directions, for the perfect lattice as it is at 0 K, whether or not that survives to this temperature.", "The force constants were fitted to the forces in 46 randomly displaced supercells, with Born charges found by perturbation theory with PBEsol+U, on the crystal as relaxed in that, with a U of 3.32 eV on Co and 2.8 eV on Cr.", "The forces are those of the antiferromagnetic state that was calculated, at 0 K. Heat that the spins carry is left out, and so is their scattering of phonons. That scattering would lower the lattice's part, above all where the spins are disordered. In our test at 300 K, MnF₂, MnO and MnTe, and NiO and Fe₂O₃ with a U, came out at 0.7 to 1.4 times their measured conductivities, but Cr₂O₃ at 3.4 times.", "The strongest bonds set the cubic forces' share, which says little of a loosely held atom.", "The carriers' medians are weighted by the heat that each mode carries, and that of the free path needn't be the product of the other two. These medians follow whichever modes still carry the heat, so more scattering can raise them.", "Branches are counted from the lowest at each wavevector.", "The phonons' mesh has 729 wavevectors, and a listed mode's share of the heat is that of all its equivalent wavevectors together. The modes nearest Γ also stand for the longer waves that the mesh misses, so their shares, and those of the lowest frequencies, depend on the mesh.", "Tunnelling between branches is in the conductivity, and is left out of the shares of the heat and of the medians.", "The grains' walls are taken to scatter every phonon. The values by axis within one grain include tunnelling.", "The crystal is taken as perfectly ordered, and any mixing of its elements on one kind of site, as in a solid solution, would usually lower the conductivity, and greatly if their masses differ widely.", "An element's sites are numbered in the order in which the structure lists them.", "The heat capacity and the diffusivity too are the vibrations' alone.", "Wavevectors q are in the reciprocal axes of the conventional cell.", "The remaining notes are on the crystal's structure and ground state.", "r²SCAN can choose the wrong magnetic order, or give one to a crystal that really has none."], "caution": "The crystal's structure or ground state is in some doubt; see the notes after the results.", "values": {"conductivity_W_per_m_K": 20, "conductivity_by_axis_W_per_m_K": {"a": 20, "b": 20, "c": 21}, "isotopically_pure_conductivity_W_per_m_K": 21, "conductivity_in_100_nm_grains_W_per_m_K": 8.9, "conductivity_by_axis_within_one_100_nm_grain_W_per_m_K": {"a": 8.8, "b": 8.8, "c": 9.2}, "frequency_below_which_heat_is_carried_in_100_nm_grains_cm-1": {"50%": 94, "90%": 231}, "percent_of_heat_by_the_lowest_three_branches_in_100_nm_grains": 61, "lattice_thermal_diffusivity_mm2_per_s": 10, "isochoric_heat_capacity_MJ_per_m3_K": 1.97, "heat_carriers": {"median_free_path_nm": 140, "median_speed_km_per_s": 3.4, "median_lifetime_ps": 33, "percent_of_heat_capacity_that_carries_half_the_heat": 0.96}, "frequency_below_which_heat_is_carried_cm-1": {"50%": 64, "90%": 165}, "percent_of_heat_by_frequency_cm-1": {"0 to 25": 8, "25 to 50": 26, "50 to 75": 23, "75 to 100": 19, "100 to 125": 5, "125 to 150": 6, "150 to 175": 4, "175 to 200": 3, "200 to 225": 1, "225 to 250": 2, "over 250": 3}, "percent_of_heat_by_branch": {"1": 22, "2": 34, "3": 24, "4": 1, "5": 3, "6": 4, "7 to 42": 12}, "modes_that_carry_the_most_heat": [{"branch": 3, "at": "q = (1/9, 0, 0)", "equivalent_wavevectors": 6, "frequency_cm-1": 40, "speed_km_per_s": 6.6, "lifetime_ps": 140, "percent_of_heat": 6.6}, {"branch": 2, "at": "q = (1/9, 0, 0)", "equivalent_wavevectors": 6, "frequency_cm-1": 21, "speed_km_per_s": 3.5, "lifetime_ps": 280, "percent_of_heat": 3.9}, {"branch": 2, "at": "q = (1/9, 0, 1/3)", "equivalent_wavevectors": 6, "frequency_cm-1": 33, "speed_km_per_s": 3.9, "lifetime_ps": 160, "percent_of_heat": 2.5}, {"branch": 1, "at": "q = (0, 1/9, 1/3)", "equivalent_wavevectors": 6, "frequency_cm-1": 32, "speed_km_per_s": 3.9, "lifetime_ps": 150, "percent_of_heat": 2.4}, {"branch": 3, "at": "q = (1/9, 0, 1/3)", "equivalent_wavevectors": 6, "frequency_cm-1": 57, "speed_km_per_s": 6.2, "lifetime_ps": 58, "percent_of_heat": 2.4}, {"branch": 3, "at": "q = (0, 0, 1/3)", "equivalent_wavevectors": 2, "frequency_cm-1": 43, "speed_km_per_s": 6.7, "lifetime_ps": 110, "percent_of_heat": 2.3}, {"branch": 1, "at": "q = (1/9, 0, 0)", "equivalent_wavevectors": 6, "frequency_cm-1": 18, "speed_km_per_s": 3.2, "lifetime_ps": 180, "percent_of_heat": 2.1}, {"branch": 2, "at": "q = (0, 1/9, 1/3)", "equivalent_wavevectors": 6, "frequency_cm-1": 33, "speed_km_per_s": 3.6, "lifetime_ps": 140, "percent_of_heat": 2.0}], "heat_capacity_weighted_anharmonic_linewidth_percent_of_frequency": 0.44, "cubic_forces_at_classical_thermal_displacements_percent_of_harmonic": 16, "four_phonon_percent_of_heat_carrying_phonons_scattering": 4, "tunnelling_percent_of_conductivity": 1}, "structure": {"cell": {"a": 7.137, "c": 17.413}, "sites": [["Mg", "6c", 0, 0, 0.3748], ["Co", "3a", 0, 0, 0], ["Cr", "9d", 0.5, 0, 0.5], ["S", "6c", 0, 0, 0.2374], ["S", "18h", 0.146, 0.854, 0.0841]], "relaxed_in": "r²SCAN", "starting_structure": "a calculated one from the Materials Project"}, "ground_state": {"method": "r²SCAN", "program": "dft", "energy_above_hull_meV_per_atom": 37, "magnetic_order": "antiferromagnetic"}, "notes_on_the_results": {"notes": ["The conductivity would be 5% higher without four-phonon scattering, and 1% lower in the relaxation-time approximation.", "Our own correction for the longest sound waves, which phono3py's mesh samples poorly, gives 12% of the conductivity.", "By the fitted force constants, the lowest optical mode at Γ is 132 cm⁻¹, moving the atoms mostly perpendicular to c, with 56% of its kinetic energy on Cr and 44% on S (44% on S2); and the lowest mode of the waves that double the cell, at q = (1/2, 0, 1/2), is 69 cm⁻¹, moving the atoms mostly perpendicular to c, with 51% of its kinetic energy on S (36% on S2 and 15% on S1), 31% on Cr and 12% on Co. A mode can be low because its atoms are heavy, so these shares needn't show which atom is held most loosely.", "A separate calculation of its harmonic spectrum, by frozen waves, found no imaginary mode at its own wavevectors.", "The remaining notes are on the crystal's structure and ground state.", "Without a U, the gap in r²SCAN of a compound with moments on an open d shell can be several times too narrow."]}, "run_times": {"this_property": ["Drawing of randomly displaced supercells: 2 s on 4 vCPUs (AMD EPYC).", "r²SCAN single point, 50 runs (spin-polarised): from 56 s (84 atoms, 6 k-points) to 11 min (112 atoms, 6 k-points) on 16 vCPUs, summing to 3.8 h.", "PBEsol+U single point (28 atoms, 25 k-points, spin-polarised): 22 s on 4 vCPUs (Intel Xeon).", "PBEsol+U single point (28 atoms, 108 k-points, spin-polarised): 25 s on 16 vCPUs (Intel Xeon).", "PBEsol+U relaxation (28 atoms, 25 k-points, spin-polarised, 5 steps): 9 s on 16 vCPUs (AMD EPYC).", "PBEsol+U single point with band energies, 4 runs (28 atoms, 108 k-points, spin-polarised): from 9 s (bands at 11 k-points) to 50 s (bands at 22 k-points) on 16 vCPUs, summing to 2.3 min.", "PBEsol+U DFPT permittivity and Born charges with their ground state (28 atoms, 49 k-points, further k-points of its own for the field's response, spin-polarised): 4.7 min on 16 vCPUs (Intel Xeon).", "phono3py and FourPhonon, phonon Boltzmann transport with three-phonon scattering and randomly sampled four-phonon processes, after a fit of force constants to given forces (14 atoms, 729 three-phonon q-points): 4.3 min on 16 vCPUs (Intel Xeon).", "Together these used 64 vCPU-hours."]}}